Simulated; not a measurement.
{"formula": "Li4AlRuO6", "space_group": "C2", "property": "Bader charges", "method": {"name": "r²SCAN, with Bader's analysis of the density", "program": "our DFT code", "known_error": "In our tests on over 100 crystals, our DFT code's and VASP's mean charges of an element differed by 0.01 e in the median, and by about 0.3 e at most, in perchlorates, where our DFT code's match a calculation with all the electrons."}, "notes": ["A Bader charge is not an oxidation state: in a salt it's usually smaller, and in an alloy it also counts how the atoms share the space.", "Our own script averages the atoms' charges, and gives any maximum of the density on a bond between two like atoms of a non-metal or metalloid to those atoms.", "The remaining notes are on the crystal's structure and ground state.", "A non-collinear magnetic order, of which none was calculated, may be lower.", "r²SCAN can choose the wrong magnetic order, or give one to a crystal that really has none."], "caution": "The crystal's structure or ground state is in some doubt; see the notes after the results.", "structure": {"cell": {"a": 4.993, "b": 8.633, "c": 5.037, "beta": 109.57}, "sites": [["Li", "2a", 0, 0, 0], ["Li", "2a", 0, 0.3192, 0], ["Li", "2a", 0, 0.6604, 0], ["Li", "2b", 0, 0.1593, 0.5], ["Al", "2b", 0, 0.8263, 0.5], ["Ru", "2b", 0, 0.4921, 0.5], ["O", "4c", 0.2204, 0.663, 0.7285], ["O", "4c", 0.2411, 0.8358, 0.2749], ["O", "4c", 0.2493, 0.98, 0.7255]], "relaxed_in": "r²SCAN", "starting_structure": "a calculated one from the Open Quantum Materials Database"}, "values": {"mean_charges_e": {"Li": 0.9, "Al": 2.58, "Ru": 2.08, "O": -1.38}, "mean_basin_volumes_Å3": {"Li": 2.9, "Al": 3.1, "Ru": 9.6, "O": 13.0}}, "ground_state": {"method": "r²SCAN", "program": "our DFT code", "energy_above_hull_meV_per_atom": 0, "magnetic_order": "antiferromagnetic"}, "notes_on_the_results": {"notes": ["The remaining notes are on the crystal's structure and ground state.", "Without a U, the gap in r²SCAN of a compound with moments on an open d shell can be several times too narrow.", "The ground state leaves out spin–orbit coupling, which is strong on Ru, and can change or remove the moments, and with them the order and any gap."]}, "run_times": {"this_property": ["Our DFT code, r²SCAN single point with Bader charges (24 atoms, 256 k-points, spin-polarised): 37 s on 16 vCPUs (Intel Xeon)."]}}